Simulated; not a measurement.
{"formula": "NaBeInBr4", "space_group": "P2_1/m", "property": "refractive index and optical absorption", "method": {"name": "r²SCAN+rVV10 by independent particles, moved to HSE06's gap, without excitons, local fields, phonons or spin–orbit coupling", "program": "dft", "known_error": "In our tests on 54 crystals with direct gaps over 1.2 eV, it missed the refractive index measured below the gap by 3% on average, while Abbe numbers were about a quarter too high, and absorption near the edge was often only half the measured."}, "notes": ["The onsets share the error of HSE06's gap. In our tests on 31 oxides and halides of Zn, Cd, Ga, In, Ge, Sn or Sb, HSE06's gap was nearly always narrower than the measured one, by 0.55 eV on average.", "Coordinates of k are in the reciprocal axes of the conventional cell.", "The remaining notes are on the crystal's structure and ground state.", "The gap of a halide in r²SCAN+rVV10 is typically 25 to 35% too narrow, by our tests."], "values": {"refractive_index_at_long_wavelengths": 1.96, "electronic_permittivity": 3.85, "refractive_index_at_589_nm": 2.03, "refractive_index_at_589_nm_by_polarisation": {"at 7° from a": 2.0, "along b": 2.02, "nearly perpendicular to the ab plane": 2.07}, "birefringence_at_long_wavelengths": 0.062, "birefringence_at_589_nm": 0.071, "abbe_number": 20, "onset_of_direct_absorption_at_1_per_μm_eV": 4.52, "onset_above_band_gap_eV": 0.53, "onset_of_direct_absorption_at_10_per_μm_eV": 4.58, "direct_absorption_at_589_nm_per_μm": 0, "efficiency_of_an_ideal_solar_cell_0.5_μm_thick_by_direct_absorption_percent": 0.0}, "structure": {"cell": {"a": 6.68, "b": 7.064, "c": 8.71, "beta": 108.71}, "sites": [["Na", "2e", 0.2316, 0.25, 0.0559], ["Be", "2e", 0.7901, 0.25, 0.1884], ["In", "2e", 0.259, 0.25, 0.5736], ["Br", "2e", 0.5902, 0.25, 0.9356], ["Br", "2e", 0.607, 0.25, 0.356], ["Br", "4f", -0.001, 0.5033, 0.7665]], "relaxed_in": "r²SCAN+rVV10", "starting_structure": "a calculated one from the Alexandria database"}, "ground_state": {"method": "r²SCAN+rVV10", "program": "dft", "energy_above_hull_meV_per_atom": 11, "magnetic_order": "none"}, "notes_on_the_results": {"notes": ["Every transition is moved up by 0.49 eV, which makes the least direct gap 4.52 eV, as in HSE06. The band gap in HSE06 is 3.99 eV, and without phonons nothing is absorbed between the two.", "The transition across r²SCAN+rVV10's least direct gap, at a point near k = (0.01, 0.39, 0.49), is weak: its Kane energy 2|p|²/m is 0.80 eV, as a mean over polarisations. The first transition at that point whose mean Kane energy is 1 eV or more lies 0.11 eV higher. But absorption is strong just above that gap, so the transition across the least direct gap doesn't describe the edge.", "The polarisations' onsets lie close together: their spread, from where one reaches 1 per μm to where all do, is 0.03 eV.", "Up to 12 eV, the mean ε₂, smoothed by 0.1 eV, has peaks of 6.0 at 5.6 eV and 4.7 at 9.7 eV."]}, "run_times": {"this_property": ["HSE06 single point with band energies (14 atoms, 18 k-points, bands at 12 k-points): 13 s on 16 vCPUs (AMD EPYC).", "r²SCAN+rVV10 single point with independent-particle optics (14 atoms, 48 k-points, 24-point k-mesh for the optics, 122 bands, k·p interpolation between the k-points): 86 s on 4 vCPUs (Intel Xeon).", "r²SCAN+rVV10 single point with independent-particle optics (14 atoms, 48 k-points, 1 k-point for the optics, 35 empty bands): 39 s on 4 vCPUs (Intel Xeon).", "Together these used 12 vCPU-minutes."]}}